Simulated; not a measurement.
{"formula": "CaCr2F10", "space_group": "C2", "property": "relaxed structure and formation energy", "method": {"name": "r²SCAN+U (U = 1 eV on Cr)", "program": "dft", "known_error": "On oxides and halides with a U in our tests, it missed measured formation enthalpies by 0.03 eV per atom and volumes by 1% on average. Its competing phases and elements may have used any of our builds. Put on one zero, their energies agreed within 0.13 meV per atom in nine of ten, but about one magnetic run in fifty ended in another state."}, "notes": ["A learned potential took the relaxation's first steps, and DFT finished it. No distortion of lower symmetry was looked for, except any that an order of spins or orbitals brings, so the crystal may be unstable against one.", "The hull is built from a list of measured and predicted phases of these elements, in the same method. Most of those were relaxed by a learned potential and then loosely by DFT, which in a few left the potential's cell as it was.", "The energies of the metals with a U, and of O₂, F₂ and Cl₂, each have a shift that is fitted to measured formation enthalpies.", "In our tests on fluorides of Cr and Co, the method favoured the metal's higher valence by about 0.2 eV per metal atom, which bears on the energy above the hull.", "A label such as F1 counts that element's sites, in the structure's order.", "The formation energy is relative to fcc Ca, Cr's fitted energy and F₂'s fitted energy.", "Our list of phases has no other structure of this formula, so none was compared.", "The relaxed crystal is itself among the listed phases, one from the Materials Project.", "In our tests on five chlorides and bromides, the gap in r²SCAN with a U was up to 1.5 eV too narrow. We have tested no fluoride, whose gap may be several eV too narrow.", "r²SCAN+U can choose the wrong magnetic order, or give one to a crystal that really has none."], "caution": "Some of these results are doubtful; see the notes after them.", "values": {"formation_energy_eV_per_atom": -3.003, "energy_above_hull_meV_per_atom": 12, "band_gap_eV": 1.47, "gap_is_direct": true, "least_direct_gap_eV": 1.47, "density_g_per_cm3": 2.89, "volume_Å3_per_atom": 14.77, "magnetic_order": "antiferromagnetic", "kind_of_order_is_decided_in_this_method": true, "net_moment_μB_per_formula_unit": 0.0, "dimensions_of_bonding": 3, "is_polar": true, "nearest_neighbours_Å": {"Cr–F": 1.73, "Ca–F": 2.23}, "neighbours": {"Ca": "7 F at 2.23 to 2.45 Å [distorted CaF₇ pentagonal bipyramid]", "Cr": "6 F at 1.73 to 1.94 Å [CrF₆ octahedron, uneven bonds, angles 82 to 96°]", "F1": "2 Cr at 1.94 Å (151° apart) and 1 Ca at 2.45 Å", "F2": "2 Cr at 1.89 Å (153° apart)", "F3, F4 and F6": "1 Cr at 1.79 to 1.84 Å and 1 Ca at 2.23 to 2.42 Å", "F5": "1 Cr at 1.73 Å"}, "shortest_distances_of_other_pairs_Å": {"Ca–Cr": 3.49, "Cr–Cr": 3.67}, "lowest_mixture_of_other_formulas": [{"formula": "CaCrF6", "space_group": "R-3", "share_of_atoms": 0.615, "formation_energy_eV_per_atom": -3.27}, {"formula": "CrF4", "space_group": "C2/c", "share_of_atoms": 0.385, "formation_energy_eV_per_atom": -2.607, "structure_is_from": "the Materials Project"}], "energy_above_that_mixture_meV_per_atom": 12}, "structure": {"cell": {"a": 8.908, "b": 6.437, "c": 7.423, "beta": 115.53}, "sites": [["Ca", "2a", 0, 0, 0], ["Cr", "4c", 0.0048, 0.4572, 0.2552], ["F", "2a", 0, 0.3811, 0], ["F", "2b", 0, 0.5247, 0.5], ["F", "4c", 0.0124, 0.73, 0.2022], ["F", "4c", 0.0238, 0.1833, 0.7296], ["F", "4c", 0.2188, 0.4362, 0.3683], ["F", "4c", 0.2235, 0.4834, 0.8688]], "relaxed_in": "r²SCAN+U (U = 1 eV on Cr)", "before_relaxation": {"source": "a calculated one from the Materials Project", "space_group": "C2", "cell": {"a": 8.879, "b": 6.433, "c": 7.414, "beta": 115.36}, "sites": [["Ca", "2a", 0, 0, 0], ["Cr", "4c", 0.006, 0.4563, 0.2561], ["F", "2a", 0, 0.3803, 0], ["F", "2b", 0, 0.5249, 0.5], ["F", "4c", 0.0097, 0.7298, 0.2016], ["F", "4c", 0.0188, 0.1807, 0.7262], ["F", "4c", 0.2219, 0.4394, 0.3679], ["F", "4c", 0.223, 0.4772, 0.8667]]}}, "notes_on_the_results": {"notes": ["Through its 7 F, Ca shares edges with 2 Cr, and corners with 4 Cr. Through its 6 F, Cr shares an edge with 1 Ca, and corners with 2 Ca and 2 Cr (Cr–F–Cr 151 to 153°).", "Occupations of the d shells' natural orbitals, out of 1 for each spin, with U = 1 eV on Cr: Cr, majority 0.96 × 2, 0.37, 0.31, 0.27 and minority 0.31, 0.24, 0.21, 0.15, 0.14.", "The electrons with a U may settle in several states, and this is the lowest that a search found in this cell.", "The band gap is direct, at the zone-boundary point k = (0.5, 0.5, 0). Here k is in the reciprocal axes of the conventional cell."]}, "run_times": {"relaxation_and_ground_state": ["r²SCAN+U single point, 16 runs: from 10 s (13 atoms, 36 k-points, light settings) to 31 s (26 atoms, 24 k-points, spin-polarised, light settings) on 4 vCPUs (AMD EPYC), summing to 5.7 min.", "r²SCAN+U single point, 3 runs (spin-polarised): from 14 s (26 atoms, 24 k-points, light settings) to 36 s (13 atoms, 245 k-points) on 16 vCPUs (AMD EPYC), summing to 75 s.", "r²SCAN+U search for the lowest filling of the orbitals, 2 runs (13 atoms, 16 k-points, spin-polarised, light settings): 15 to 52 s each on 4 vCPUs (AMD EPYC).", "r²SCAN+U relaxation (13 atoms, 48 k-points, spin-polarised, 6 steps): 17 s on 16 vCPUs (AMD EPYC).", "r²SCAN+U single point with band energies, 2 runs (13 atoms, 245 k-points, spin-polarised): 39 s (bands at 86 k-points) and 69 s (bands at 191 k-points) on 16 vCPUs (AMD EPYC).", "Together these used 80 vCPU-minutes."]}}